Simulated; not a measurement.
{"formula": "Ba4PtTi3O12", "space_group": "P3m1", "property": "refractive index and optical absorption", "method": {"name": "r²SCAN by independent particles, moved to HSE06's gap, without excitons, local fields, phonons or spin–orbit coupling", "program": "dft", "known_error": "In our tests on 54 crystals with direct gaps over 1.2 eV, it missed the refractive index measured below the gap by 3% on average, while Abbe numbers were about a quarter too high, and absorption near the edge was often only half the measured."}, "notes": ["If p, d or f levels of Pt form a band edge, spin–orbit coupling mixes them, which can brighten a weak or forbidden transition, though not one that parity forbids, and can shrink the spread between polarisations.", "If this gap lies between the filled and the empty d levels of Pt, excitations within that shell can absorb light far below it.", "The onsets share the error of HSE06's gap. We have no test on such crystals, and in our tests on nine compounds of Pd, Pt or Ir without moments, none an oxide, fluoride or chloride, HSE06 missed the measured gap by 0.3 eV on average, either way.", "The remaining notes are on the crystal's structure and ground state.", "In our tests on compounds of Rh, Ir, Pd, Pt or Au with oxygen or a halogen, the gap in r²SCAN was typically 30 to 50% narrower than HSE06's, which may itself be too wide.", "With spin–orbit coupling a gap in r²SCAN is usually too narrow, so it needn't be nearer the real one than the gap without."], "caution": "Some of these results are doubtful; see the notes after them.", "structure": {"cell": {"a": 5.726, "c": 28.18}, "sites": [["Ba", "1a", 0, 0, 0], ["Ba", "1a", 0, 0, 0.1527], ["Ba", "1a", 0, 0, 0.4952], ["Ba", "1a", 0, 0, 0.6538], ["Ba", "1b", "1/3", "2/3", 0.2489], ["Ba", "1b", "1/3", "2/3", 0.4066], ["Ba", "1b", "1/3", "2/3", 0.7508], ["Ba", "1b", "1/3", "2/3", 0.9059], ["Ba", "1c", "2/3", "1/3", 0.0767], ["Ba", "1c", "2/3", "1/3", 0.3275], ["Ba", "1c", "2/3", "1/3", 0.5731], ["Ba", "1c", "2/3", "1/3", 0.8288], ["Pt", "1a", 0, 0, 0.3718], ["Pt", "1a", 0, 0, 0.8737], ["Pt", "1b", "1/3", "2/3", 0.533], ["Ti", "1a", 0, 0, 0.2754], ["Ti", "1a", 0, 0, 0.777], ["Ti", "1b", "1/3", "2/3", 0.0282], ["Ti", "1b", "1/3", "2/3", 0.1235], ["Ti", "1b", "1/3", "2/3", 0.6265], ["Ti", "1c", "2/3", "1/3", 0.1997], ["Ti", "1c", "2/3", "1/3", 0.4506], ["Ti", "1c", "2/3", "1/3", 0.7011], ["Ti", "1c", "2/3", "1/3", 0.9517], ["O", "3d", 0.1517, 0.8483, 0.3255], ["O", "3d", 0.1516, 0.8484, 0.8271], ["O", "3d", 0.1808, 0.8192, 0.5806], ["O", "3d", 0.1844, 0.8156, 0.0781], ["O", "3d", 0.5007, 0.4993, 0.9941], ["O", "3d", 0.5011, 0.4989, 0.6641], ["O", "3d", 0.5021, 0.4979, 0.1621], ["O", "3d", 0.5028, 0.4972, 0.4928], ["O", "3d", 0.8291, 0.1709, 0.4129], ["O", "3d", 0.8296, 0.1704, 0.9145], ["O", "3d", 0.8331, 0.1669, 0.2417], ["O", "3d", 0.833, 0.167, 0.7433]], "relaxed_in": "r²SCAN", "starting_structure": "a calculated one from the Materials Project"}, "values": {"refractive_index_at_long_wavelengths": 2.26, "electronic_permittivity": 5.11, "refractive_index_at_589_nm": 2.35, "refractive_index_at_589_nm_by_polarisation": {"across c": 2.33, "along c": 2.4}, "birefringence_at_long_wavelengths": 0.054, "birefringence_at_589_nm": 0.074, "abbe_number": null, "onset_of_direct_absorption_at_1_per_μm_eV": 2.89, "onset_above_band_gap_eV": 0.35, "onset_of_direct_absorption_at_10_per_μm_eV": 4.24, "direct_absorption_at_589_nm_per_μm": 0, "efficiency_of_an_ideal_solar_cell_0.5_μm_thick_by_direct_absorption_percent": 5.1}, "ground_state": {"method": "r²SCAN", "program": "dft", "energy_above_hull_meV_per_atom": 3, "magnetic_order": "none"}, "notes_on_the_results": {"notes": ["Every transition is moved up by 1.19 eV, which makes the least direct gap 2.67 eV, as in HSE06. The band gap in HSE06 is 2.54 eV, and without phonons nothing is absorbed between the two. The calculated cell is nearly 2 copies of a smaller one, whose bands it folds together, so the least direct gap here may be an indirect gap of that smaller cell.", "The transition across r²SCAN's least direct gap, at L in this cell's folded zone, is forbidden or nearly so: its Kane energy 2|p|²/m is under 0.01 eV. The first transition at that point whose mean Kane energy is 1 eV or more lies 1.96 eV higher.", "Some polarisation reaches 1 per μm at 2.73 eV, and at 3.29 eV all of them do, a spread of 0.57 eV. By axis, it is first reached at 3.29 eV across c and 2.73 eV along c. In between, the strongest absorption falls back to 1.3 per μm, at 3.04 eV.", "Up to 10 eV, the mean ε₂, smoothed by 0.1 eV, has peaks of 6.5 at 5.8 eV and 5.0 at 7.1 eV.", "The mean index rises by 0.0814 from 656 to 486 nm, for an Abbe number of 16.6, which doesn't count, since the crystal absorbs at or near those wavelengths.", "Sunlight (AM1.5G) offers 5.8 mA/cm² above the band gap of 2.54 eV, of which a film 500 nm thick on a mirror, with no reflection at its front, absorbs 2.5 by direct transitions. With only the radiative loss of a perfect absorber with that gap, a film's efficiency would be 5.1%.", "Spin–orbit coupling, which is left out, narrows the band gap by 0.15 eV, and may move the onsets by as much.", "The remaining notes are on the crystal's structure and ground state.", "The ground state's band edges weren't searched for again with spin–orbit coupling, so its gap with that may be too wide."]}, "run_times": {"this_property": ["HSE06 single point with band energies (60 atoms, 16 k-points, bands at 4 k-points): 3.3 min on 32 vCPUs (Intel Xeon).", "r²SCAN single point with independent-particle optics (60 atoms, 25 k-points, 542 bands, k·p interpolation between the k-points): 65 s on 16 vCPUs (AMD EPYC).", "r²SCAN single point with independent-particle optics (60 atoms, 25 k-points, 1 k-point for the optics, 196 empty bands): 40 s on 16 vCPUs (AMD EPYC).", "Together these used 2.2 vCPU-hours."]}}